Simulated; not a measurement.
{"formula": "BiOBr", "space_group": "P4/nmm", "property": "the optical frequencies, with the atoms that move in each", "method": {"name": "lattice dynamics at Γ, starting from the crystal as relaxed in SCAN", "program": "VASP 6.6.1", "run_in": "SCAN", "as_run": ["VASP calculated the vibrations at Γ from displacements in SCAN, for the relaxed crystal."], "in_general": "The harmonic frequencies at the zone centre of the primitive cell are calculated in the ground state's own method and magnetic order, for a metal or an insulator. They leave out the longitudinal shift, anharmonicity and the rest of the zone, so they can't show that a crystal is stable. Against 15 or more crystals' measurements, r²SCAN's and HSE06's highest frequency was typically 2 or 3% off, more if soft. Our DFT code gives the force constants, or VASP the forces on displaced atoms, from which our own scripts take them. The scripts impose the crystal's symmetry and the acoustic sum rule, and find the modes."}, "notes": ["VASP calculated the vibrations at Γ from displacements in SCAN, for the relaxed crystal."], "structure": {"origin_choice": 2, "cell": {"a": 3.92, "c": 8.456}, "sites": [["Bi", "2c", 0.25, 0.25, 0.1482], ["O", "2a", 0.75, 0.25, 0], ["Br", "2c", 0.25, 0.25, 0.6656]], "relaxed_in": "SCAN", "starting_structure": "a measured one from the Crystallography Open Database"}, "values": {"lowest_optical_vibration_at_Γ_in_cm⁻¹": 57, "highest_vibration_at_Γ_without_the_longitudinal_shift_in_cm⁻¹": 470}, "notes_on_the_results": {"notes": ["Optical vibrations at Γ in cm⁻¹, each with the element that has the largest share of its kinetic energy: 57 (×2, 71% Br), 66 (×2, 95% Bi), 79 (×2, 95% Br), 106 (73% Br), 108 (85% Br), 164 (85% Bi), 269 (×2, 94% O), 381 (100% O), 428 (×2, 100% O), 470 (94% O). In a polar crystal these are the transverse frequencies.", "Each element's frequency in cm⁻¹, if one of its atoms moved in every primitive cell, all in step, with the other atoms held, as a root mean square over sites and directions: Bi 94, O 378 and Br 87. That leaves out the forces between an atom and its own copies, the nearest 3.9 Å away, so an atom that moved alone could be far faster. The root mean square of all the frequencies at Γ, with the three acoustic ones as zero, is 230 cm⁻¹."]}, "run_times": {"this_calculation": ["VASP, SCAN forces in one displaced cell for Γ phonons, 12 runs (6 atoms, 128 k-points): 50 to 89 s each on 16 vCPUs, summing to 14 min."]}}